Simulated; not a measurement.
{"formula": "LiYSiO4", "space_group": "P2_1/c", "property": "surface energy and band edges", "of": {"face": "(0 0 1)", "termination": "O, with O at 0.30 Å and Li at 0.44 Å beneath it as cut"}, "method": {"name": "r²SCAN on a slab, with HSE06 for the band edges that are marked so", "program": "dft", "known_error": "In our tests on ten faces, ionisation energies were on average 0.4 eV off in HSE06 and 0.8 in r²SCAN, and up to 1.1 and 1.7 too low (MgO), and seven faces' affinities 0.3 and 0.4 eV off on average, and up to 0.9 and 1.2; the surface energy is untested."}, "notes": ["The band edges are the crystal's own, and leave out the face's states in the gap.", "The cut breaks 12.0 Y–O (2.31 to 2.39 Å) and 6.0 Li–O (2.07 Å) bonds per nm², for the two new faces together.", "The slab is bare and stoichiometric. A learned potential (PET-OMat) chose its cut and starting positions, from which r²SCAN relaxed it, with its middle held. A reconstruction may have been missed.", "The remaining notes are on the crystal's structure and ground state.", "The gap in r²SCAN is typically 20 to 30% too narrow, by our tests."], "values": {"surface_energy_J_per_m2": 1.3, "ionisation_energy_eV": 7.87, "electron_affinity_eV": 2.0, "ionisation_energy_hse06_eV": 8.67, "electron_affinity_hse06_eV": 1.7, "gap_at_face_eV": 4.07, "filled_surface_states_above_valence_top_eV": 1.16, "empty_surface_states_below_conduction_bottom_eV": 0.64, "tensile_surface_stress_averaged_over_directions_N_per_m": 0.4, "outer_atoms_move_out_from_slab_middle_A": {"O": -0.19}}, "structure": {"cell": {"a": 5.405, "b": 6.181, "c": 10.835, "beta": 113.59}, "sites": [["Li", "4e", 0.0799, 0.1337, 0.4305], ["Y", "4e", 0.4465, 0.6177, 0.6523], ["Si", "4e", 0.0947, 0.6512, 0.3588], ["O", "4e", 0.1843, 0.6633, 0.9747], ["O", "4e", 0.2252, 0.0713, 0.9447], ["O", "4e", 0.2312, 0.1402, 0.2236], ["O", "4e", 0.2393, 0.6613, 0.2518]], "relaxed_in": "r²SCAN", "starting_structure": "a calculated one from the Materials Project", "slab": {"atoms": 84, "thickness_A": 29.8, "surface_cell": {"a": 5.4, "b": 6.18, "gamma": 90.0}}}, "ground_state": {"method": "r²SCAN", "program": "dft", "energy_above_hull_meV_per_atom": 0, "magnetic_order": "none"}, "notes_on_the_results": {"notes": ["Another cut of this face gives 1.44 J/m²."]}, "run_times": {"this_property": ["The learned potential PET-OMat, first guess at the structure, which DFT may not use (28 atoms): 8 s on 4 vCPUs (Intel Xeon).", "The learned potential PET-OMat, screening and relaxations of candidate slabs, 4 runs: from 2.5 min (at most 128 atoms, 1 face) to 15 min (at most 128 atoms, 15 faces) on 16 vCPUs, summing to 27 min.", "r²SCAN relaxation in a fixed cell (112 atoms, 4 k-points, cell with vacuum, 6 steps): 5 s on one H100 GPU.", "r²SCAN relaxation in a fixed cell (112 atoms, 4 k-points, cell with vacuum, 6 steps): 72 s on 16 vCPUs (Intel Xeon).", "r²SCAN single point, 4 runs: from 20 s (28 atoms, 54 k-points) to 2.5 min (112 atoms, 6 k-points, cell with vacuum) on 4 vCPUs, summing to 5.0 min.", "r²SCAN relaxation in a fixed cell, 8 runs (cell with vacuum): from 19 s (56 atoms, 9 k-points, 6 steps) to 92 s (168 atoms, 4 k-points, 8 steps) on 16 vCPUs, summing to 5.5 min.", "r²SCAN single point, 12 runs (cell with vacuum): from 17 s (56 atoms, 6 k-points) to 1.9 min (168 atoms, 6 k-points) on 16 vCPUs, summing to 7.1 min.", "r²SCAN single point, 2 runs: 16 s (28 atoms, 48 k-points) and 29 s (56 atoms, 6 k-points, cell with vacuum) on 4 vCPUs.", "r²SCAN single point with band energies, 5 runs (cell with vacuum): from 47 s (84 atoms, 16 k-points, bands at 29 k-points) to 3.1 min (168 atoms, 6 k-points, bands at 14 k-points) on 16 vCPUs, summing to 8.2 min.", "r²SCAN single point with band energies, 2 runs (28 atoms, bands at 1 k-point): 19 s (18 k-points) and 24 s (24 k-points) on 4 vCPUs (Intel Xeon).", "HSE06 single point, 6 runs: from 12 s (28 atoms, 18 k-points) to 3.1 min (56 atoms, 6 k-points, cell with vacuum) on 16 vCPUs, summing to 8.9 min.", "Together these used 16 vCPU-hours and 5 s of an H100.", "These runs were for 5 cuts of its faces together."]}}